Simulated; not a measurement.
{"material": "amorphous SiO₂/largely crystalline HfO₂ with an oxide layer of 50% Ba and 50% Y, at 3.6×10¹⁴ cations/cm²", "family": "thinner and thicker dipole layers between amorphous silica and largely crystalline hafnia", "design": {"dopant": "Y", "codopant": "Ba", "share": 50, "cations": 4}, "added_cations_1e14_per_cm2": {"Ba": 1.81, "Y": 1.81}, "method": "Learned potentials made this structure. NEP89 quenched the two films, and PET-MAD relaxed them, and then, with every mass set to 25 u, melted the middle of the stack at 5000 K, held it at 3200 K for 4.5 ps, cooled it to 1400 K in 9 ps and then to 100 K, and relaxed it. r²SCAN at 500 eV (PAW, Γ point, dipole correction) then relaxed it for up to 12 steps, towards 0.12 eV/Å. Atoms tagged 0 stayed where the potentials put them, and those tagged 2 moved as one body. The undoped stacks' and crystalline oxides' values were calculated beforehand in the DFT code, with the same PAW files. A threshold shift is the vacuum step of a blank, which is the same stack with a layer of HfO₂, less this stack's. The blank's layer has as many cations as this one. What HSE06 adds to the blank is taken from a blank with eight. No cell was tested for whether bonds still join the silica to the hafnia.", "check_against_measurements": "At this dose the method failed its check. With La, Al and Y, mean shifts from the blank were 0.165 V off, where predicting no shift gives 0.166, though the three came out in the measured order. From the stack with no layer, which wasn't the check's zero, they were 0.05 V off. The measured values were interpolated or scaled from other doses, and the other elements and quantities are unchecked at this one. No measured shift was compared for Ba. Measured with Y alone, in other stacks: −0.14 V for 0.1 nm of its oxide, and −0.22 V for 0.7 nm (Zheng et al., IEEE Transactions on Electron Devices, 2022).", "limits": "There is no silicon channel, gate metal or fixed charge, and the layer was put at the interface by hand. The potentials have no explicit long-range electrostatics. PET-MAD's energies favour large dipoles more than r²SCAN's do, so it probably exaggerates differences between layers. The slab's free faces can set its gap. The melt's height is fixed by an assumed volume for each oxide, which the added thickness mostly repeats.", "note": "This is one small glass. Its step scatters from glass to glass by 0.6 to 1.2 V, depending on the layer, so only the mean of many is a prediction. A state's shares are as the DFT code divides it among the atoms, and another division would give other shares.", "zero_of_the_shifts": "The blank only adds HfO₂ to HfO₂, which should shift nothing, yet its vacuum step lies 0.21 ± 0.05 V from that of the stack with no layer, for an unknown cause. So the zero of these shifts is unsure by about that much, and those from the blank were mostly more negative than the measured ones.", "threshold_shift_of_all_cells_V": {"mean": -0.535, "standard_error": 0.074, "cells": 128, "mean_from_the_stack_with_no_layer": -0.322}, "r2SCAN": {"vacuum_step_hafnia_less_silica_eV": -0.6, "slab_gap_eV": 4.255, "highest_filled_state_shares": {"O": 0.94, "Si": 0.05, "Hf": 0.0, "Ba": 0.01, "Y": 0.0}, "lowest_empty_state_shares": {"O": 0.4, "Si": 0.0, "Hf": 0.6, "Ba": 0.0, "Y": 0.0}, "threshold_shift_V": -0.587, "largest_force_left_eV_per_angstrom": 0.114, "dopants": {"Ba": {"effective_coordination_number": 5.57, "oxygen_bond_angstrom": 2.728, "share_of_its_oxygens_on_Si": 0.7, "share_of_its_oxygens_on_Hf": 0.6}, "Y": {"effective_coordination_number": 5.41, "oxygen_bond_angstrom": 2.306, "share_of_its_oxygens_on_Si": 0.64, "share_of_its_oxygens_on_Hf": 0.64}}, "Si_O_Si_bridges": 42, "oxygens_on_one_Si": 12, "O_O_bonds": 0}, "structure_from_the_learned_potentials": {"cell_angstrom": [10.5, 10.5, 28.0], "elements": "O O O O O O Si O O O O O Si Si O O Si O O Si O O Si Si O O O Si O Si Si O O O O O Si O O O Si O O Si Si Si O Si Si Si Si Si O O Si Si O O O O O Si O O Si O O O O O O O Hf O Hf Hf O Hf Hf Hf O Hf O O O O O O O Hf Hf O Hf Hf O O O O Hf O O O Hf O O O O Hf O O O O O Hf O O O Hf Hf Hf O Hf O O O Hf Hf O O O O O O O O O O Hf Hf O O O Hf O O O O O Ba Y Ba O Y", "tags": "110111010000111101000011111101010110011010100010111110011111100110000001211121212222122121212111212211212112111221112111122221221122122221211122111111111", "positions_angstrom": [[0.304, 0.864, 11.644], [3.679, 9.219, 13.056], [5.738, 10.232, 6.252], [1.731, 4.836, 15.426], [10.332, 6.942, 17.239], [5.179, 1.634, 10.152], [6.43, 6.566, 7.48], [0.639, 5.616, 11.076], [1.25, 0.537, 7.365], [0.655, 1.933, 5.244], [3.642, 8.702, 6.69], [6.142, 5.999, 9.002], [6.929, 5.052, 11.637], [5.175, 6.88, 10.048], [10.035, 1.375, 9.052], [5.352, 0.489, 15.394], [0.728, 7.141, 7.881], [2.346, 1.817, 9.402], [9.621, 7.134, 5.334], [8.644, 1.46, 8.219], [10.139, 5.967, 7.638], [3.02, 0.403, 5.572], [3.334, 4.468, 15.343], [6.359, 9.697, 15.243], [8.397, 5.452, 10.992], [5.583, 8.344, 15.055], [0.17, 8.031, 12.033], [9.821, 4.779, 11.511], [0.461, 9.756, 5.139], [8.696, 5.687, 13.978], [0.999, 1.764, 8.401], [5.549, 5.843, 11.288], [2.16, 6.698, 7.228], [0.885, 7.537, 9.431], [7.506, 2.459, 8.917], [4.944, 6.432, 6.766], [1.363, 0.512, 5.748], [9.783, 3.23, 11.108], [7.415, 10.112, 14.062], [7.773, 0.113, 7.993], [3.761, 0.923, 9.596], [8.379, 9.39, 5.822], [7.943, 1.233, 11.04], [7.14, 9.61, 6.88], [4.124, 10.233, 6.629], [3.674, 7.267, 7.401], [6.63, 3.471, 11.339], [10.28, 2.947, 6.229], [1.091, 7.21, 10.992], [10.472, 8.22, 13.662], [3.729, 8.834, 11.514], [9.472, 1.683, 11.627], [9.813, 4.786, 13.159], [0.056, 8.493, 7.285], [9.87, 8.713, 5.833], [6.769, 2.163, 10.342], [9.985, 9.765, 13.941], [2.648, 7.587, 11.31], [3.764, 3.245, 14.432], [1.324, 7.942, 14.456], [8.801, 1.214, 15.559], [9.252, 5.818, 6.282], [8.962, 2.128, 6.767], [5.162, 8.266, 10.923], [8.843, 0.375, 14.176], [9.746, 4.379, 5.638], [3.961, 7.389, 8.996], [6.796, 8.162, 7.543], [7.65, 5.815, 6.687], [4.055, 0.388, 8.123], [0.745, 3.134, 7.545], [3.396, 10.236, 10.663], [5.123, 6.711, 21.331], [6.721, 4.422, 17.098], [5.016, 0.522, 17.423], [8.559, 5.66, 17.435], [5.122, 2.827, 22.804], [6.887, 8.311, 18.675], [3.372, 4.123, 22.434], [1.584, 0.536, 17.287], [1.623, 2.828, 22.806], [6.874, 9.374, 22.432], [10.373, 0.344, 21.046], [6.872, 2.874, 20.85], [6.791, 1.713, 17.335], [5.125, 8.079, 22.802], [5.122, 0.02, 22.856], [3.553, 4.298, 17.025], [3.37, 2.873, 20.849], [1.487, 5.729, 17.434], [3.373, 9.374, 22.432], [5.137, 9.479, 18.729], [6.87, 4.124, 22.434], [10.377, 3.183, 18.843], [1.639, 9.521, 18.88], [8.553, 4.271, 18.917], [3.373, 0.346, 21.042], [5.07, 4.31, 18.988], [8.62, 6.71, 21.332], [10.376, 8.124, 20.845], [10.323, 1.894, 17.361], [8.615, 1.752, 19.22], [10.373, 9.371, 22.433], [1.616, 1.757, 19.153], [3.374, 5.596, 21.045], [3.24, 6.966, 17.181], [3.395, 1.683, 17.302], [1.622, 6.71, 21.33], [9.174, 7.227, 14.007], [10.346, 4.429, 17.18], [7.062, 9.68, 16.796], [8.623, 8.079, 22.803], [8.622, 0.02, 22.861], [6.793, 3.137, 18.761], [1.356, 1.4, 15.427], [5.1, 6.983, 19.118], [10.373, 2.871, 20.852], [8.649, 0.536, 17.537], [10.366, 8.409, 18.689], [3.377, 3.078, 18.764], [3.256, 9.64, 16.874], [5.124, 1.46, 21.331], [3.374, 8.123, 20.847], [1.622, 5.269, 22.857], [5.122, 5.27, 22.858], [5.136, 5.725, 17.447], [1.622, 1.46, 21.334], [8.624, 2.829, 22.807], [8.641, 4.982, 15.408], [5.09, 1.75, 19.211], [8.619, 5.269, 22.86], [6.871, 5.596, 21.044], [1.604, 6.997, 19.159], [6.876, 8.124, 20.846], [1.622, 8.078, 22.801], [6.875, 0.348, 21.044], [1.623, 0.019, 22.859], [3.297, 8.387, 18.668], [10.372, 4.124, 22.436], [6.883, 6.914, 17.218], [1.676, 4.312, 18.883], [8.598, 6.974, 19.158], [8.624, 1.461, 21.335], [10.37, 5.596, 21.046], [10.335, 9.847, 17.177], [9.015, 1.75, 13.256], [8.539, 9.496, 18.916], [4.368, 5.749, 15.233], [2.399, 1.046, 13.145], [3.477, 7.983, 15.014], [6.343, 2.964, 14.79], [7.244, 5.302, 13.241], [10.473, 3.036, 15.42]]}, "structure_after_r2SCAN": {"cell_angstrom": [10.5, 10.5, 28.0], "elements": "O O O O O O Si O O O O O Si Si O O Si O O Si O O Si Si O O O Si O Si Si O O O O O Si O O O Si O O Si Si Si O Si Si Si Si Si O O Si Si O O O O O Si O O Si O O O O O O O Hf O Hf Hf O Hf Hf Hf O Hf O O O O O O O Hf Hf O Hf Hf O O O O Hf O O O Hf O O O O Hf O O O O O Hf O O O Hf Hf Hf O Hf O O O Hf Hf O O O O O O O O O O Hf Hf O O O Hf O O O O O Ba Y Ba O Y", "tags": "110111010000111101000011111101010110011010100010111110011111100110000001211121212222122121212111212211212112111221112111122221221122122221211122111111111", "positions_angstrom": [[0.145, 0.848, 11.778], [3.346, 9.177, 13.064], [5.738, 10.232, 6.252], [1.13, 4.773, 15.449], [9.649, 6.959, 17.234], [5.128, 1.498, 10.163], [6.43, 6.566, 7.48], [0.364, 5.596, 11.213], [1.25, 0.537, 7.365], [0.655, 1.933, 5.244], [3.642, 8.702, 6.69], [6.142, 5.999, 9.002], [6.672, 4.91, 11.586], [5.086, 6.803, 10.058], [10.033, 1.388, 9.051], [4.717, 0.48, 15.354], [0.728, 7.141, 7.881], [2.319, 1.773, 9.415], [9.621, 7.134, 5.334], [8.644, 1.46, 8.219], [10.139, 5.967, 7.638], [3.02, 0.403, 5.572], [2.74, 4.447, 15.366], [5.775, 9.719, 15.214], [8.147, 5.376, 11.016], [5.055, 8.333, 15.053], [-0.128, 8.049, 11.983], [9.551, 4.728, 11.603], [0.461, 9.756, 5.139], [8.242, 5.664, 13.962], [0.999, 1.764, 8.401], [5.261, 5.604, 11.165], [2.16, 6.698, 7.228], [0.774, 7.454, 9.452], [7.475, 2.422, 8.928], [4.944, 6.432, 6.766], [1.363, 0.512, 5.748], [9.59, 3.18, 11.198], [6.834, 10.165, 14.028], [7.773, 0.113, 7.993], [3.701, 0.83, 9.614], [8.379, 9.39, 5.822], [7.856, 1.097, 11.001], [7.14, 9.61, 6.88], [4.124, 10.233, 6.629], [3.674, 7.267, 7.401], [6.494, 3.317, 11.332], [10.28, 2.947, 6.229], [0.853, 7.172, 11.038], [10.009, 8.217, 13.591], [3.524, 8.732, 11.55], [9.295, 1.626, 11.705], [9.406, 4.714, 13.255], [0.056, 8.493, 7.285], [9.87, 8.713, 5.833], [6.697, 2.041, 10.319], [9.399, 9.706, 13.897], [2.419, 7.502, 11.354], [3.223, 3.246, 14.447], [0.821, 7.96, 14.453], [8.193, 1.2, 15.542], [9.252, 5.818, 6.282], [8.962, 2.128, 6.767], [4.984, 8.096, 11.069], [8.307, 0.354, 14.166], [9.746, 4.379, 5.638], [3.961, 7.389, 8.996], [6.796, 8.162, 7.543], [7.65, 5.815, 6.687], [4.055, 0.388, 8.123], [0.745, 3.134, 7.545], [3.301, 10.109, 10.616], [4.427, 6.75, 21.333], [6.072, 4.429, 17.104], [4.341, 0.527, 17.396], [7.891, 5.676, 17.45], [4.426, 2.866, 22.807], [6.221, 8.338, 18.689], [2.676, 4.162, 22.437], [0.909, 0.536, 17.311], [0.927, 2.867, 22.809], [6.178, 9.413, 22.434], [9.677, 0.383, 21.048], [6.176, 2.912, 20.852], [6.126, 1.729, 17.315], [4.429, 8.118, 22.804], [4.426, 0.058, 22.859], [2.981, 4.25, 17.023], [2.675, 2.911, 20.852], [0.799, 5.749, 17.424], [2.677, 9.413, 22.434], [4.484, 9.501, 18.708], [6.174, 4.162, 22.437], [9.711, 3.197, 18.835], [0.974, 9.533, 18.874], [7.886, 4.295, 18.93], [2.677, 0.384, 21.045], [4.412, 4.333, 19.024], [7.925, 6.748, 21.335], [9.68, 8.163, 20.848], [9.68, 1.895, 17.354], [7.937, 1.78, 19.207], [9.677, 9.41, 22.436], [0.934, 1.779, 19.163], [2.678, 5.635, 21.048], [2.583, 6.949, 17.19], [2.714, 1.676, 17.318], [0.926, 6.748, 21.332], [8.729, 7.189, 13.86], [9.679, 4.436, 17.179], [6.451, 9.703, 16.769], [7.927, 8.117, 22.806], [7.926, 0.059, 22.864], [6.13, 3.144, 18.764], [0.741, 1.366, 15.424], [4.404, 7.016, 19.133], [9.678, 2.91, 20.855], [7.986, 0.55, 17.532], [9.686, 8.421, 18.691], [2.716, 3.086, 18.77], [2.621, 9.635, 16.874], [4.428, 1.499, 21.334], [2.678, 8.162, 20.85], [0.926, 5.308, 22.86], [4.426, 5.308, 22.861], [4.476, 5.728, 17.488], [0.926, 1.498, 21.336], [7.928, 2.868, 22.809], [8.039, 5.051, 15.412], [4.42, 1.761, 19.197], [7.923, 5.308, 22.863], [6.175, 5.634, 21.047], [0.91, 7.015, 19.147], [6.18, 8.163, 20.849], [0.926, 8.117, 22.803], [6.179, 0.386, 21.046], [0.928, 0.058, 22.862], [2.634, 8.39, 18.662], [9.676, 4.162, 22.438], [6.204, 6.926, 17.253], [1.028, 4.329, 18.851], [7.931, 7.003, 19.159], [7.929, 1.5, 21.338], [9.674, 5.635, 21.049], [9.662, 9.847, 17.183], [8.679, 1.716, 13.276], [7.862, 9.529, 18.928], [3.751, 5.746, 15.252], [2.167, 1.014, 13.32], [2.961, 7.926, 15.005], [5.811, 3.017, 14.84], [6.839, 5.232, 13.185], [9.899, 3.004, 15.379]]}, "run_times": ["melt and quench of 2 cells with the learned potential PET-MAD, 64 runs (153 atoms): 1,870 to 5,090 s each on 4 vCPUs (AMD EPYC, Intel Xeon).", "r²SCAN relaxation, 128 runs (153 atoms): 103 to 1,250 s each on 16 vCPUs (AMD EPYC, Intel Xeon).", "HSE06 single point, 4 runs (153 atoms): 381 to 768 s each on 16 vCPUs (AMD EPYC, Intel Xeon)."]}